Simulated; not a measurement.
{"formula": "TlFe(SO4)2", "space_group": "R-3", "property": "band gap", "method": {"name": "HSE06, without phonons or spin–orbit coupling, but for the values that name the coupling", "program": "dft", "known_error": "In our tests on 44 magnetic insulators of 3d metals, HSE06 missed the measured gap, mostly an edge of absorption, by 0.7 eV on average, and was usually too wide."}, "notes": ["Whether the gap is direct is judged in the zone of the magnetic cell, which is twice as large as the crystal's primitive cell and folds its bands.", "Excitations within a partly filled d shell can absorb light far below this gap.", "That is with the moments along c, and is only an estimate, since a magnet's band edges may be other states in the two methods.", "The remaining notes are on the crystal's structure and ground state.", "r²SCAN+U can choose the wrong magnetic order, or give one to a crystal that really has none."], "values": {"band_gap_eV": 3.21, "gap_type": "direct", "least_direct_gap_eV": 3.21, "band_gap_with_spin_orbit_eV": 3.2, "sizes_of_the_largest_moments_within_atomic_spheres_μB": {"Fe": 4.12}}, "structure": {"cell": {"a": 4.849, "c": 24.737}, "sites": [["Tl", "3a", 0, 0, 0], ["Fe", "3b", 0, 0, 0.5], ["S", "6c", 0, 0, 0.2347], ["O", "6c", 0, 0, 0.2935], ["O", "18f", 0.0287, 0.3972, 0.8811]], "relaxed_in": "r²SCAN+U (U = 2.5 eV on Fe)", "starting_structure": "a calculated one from the Alexandria database"}, "ground_state": {"method": "r²SCAN+U", "program": "dft", "energy_above_hull_meV_per_atom": 0, "band_gap_eV": 2.37, "band_gap_with_spin_orbit_eV": 2.36, "magnetic_order": "antiferromagnetic"}, "notes_on_the_results": {"notes": ["The gap with spin–orbit coupling is HSE06's, less the 0.01 eV that the coupling takes from the gap in r²SCAN+U on this structure."]}, "run_times": {"this_property": ["HSE06 single point with band energies (24 atoms, 30 k-points, bands at 8 k-points, spin-polarised): 2.5 min on 16 vCPUs (Intel Xeon)."]}}